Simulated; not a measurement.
{"formula": "Ti4NiIr3", "space_group": "I4/mmm", "property": "Bader charges", "method": {"name": "r²SCAN, with Bader's analysis of the density", "program": "our DFT code", "known_error": "In our tests on over 100 crystals, our DFT code's and VASP's mean charges of an element differed by 0.01 e in the median, and by about 0.3 e at most, in perchlorates, where our DFT code's match a calculation with all the electrons."}, "notes": ["Sites are numbered by element in the order of the structure's list, and are given only where an element's atoms differ by 0.05 e or more.", "A Bader charge is not an oxidation state: in a salt it's usually smaller, and in an alloy it also counts how the atoms share the space.", "Our own script averages the atoms' charges, and gives any maximum of the density on a bond between two like atoms of a non-metal or metalloid to those atoms.", "Electrons between the atoms, as in an electride, count as an atom's unless the density has a maximum there.", "The values leave out spin–orbit coupling."], "caution": "The crystal's structure or ground state is in some doubt; see the notes after the results.", "structure": {"cell": {"a": 4.144, "c": 13.539}, "sites": [["Ti", "8g", 0, 0.5, 0.123], ["Ni", "2a", 0, 0, 0], ["Ir", "2b", 0, 0, 0.5], ["Ir", "4e", 0, 0, 0.2477]], "relaxed_in": "r²SCAN", "starting_structure": "a calculated one from the Alexandria database"}, "values": {"mean_charges_e": {"Ti": 1.48, "Ni": -0.74, "Ir": -1.73}, "charges_of_unlike_sites_e": {"Ir1": -2.04, "Ir2": -1.58}, "mean_basin_volumes_Å3": {"Ti": 9.2, "Ni": 14.7, "Ir": 21.6}}, "ground_state": {"method": "r²SCAN", "program": "our DFT code", "energy_above_hull_meV_per_atom": 47, "magnetic_order": "antiferromagnetic", "kind_of_order_is_decided_in_this_method": false}, "notes_on_the_results": {"notes": ["The remaining notes are on the crystal's structure and ground state.", "The magnetic order is undecided, since the lowest states are too close to rank with confidence. DFT often gives a metal weak moments that the real one lacks, so this one's may not be real."]}, "run_times": {"this_property": ["Our DFT code, r²SCAN single point with Bader charges (16 atoms, 392 k-points, spin-polarised): 42 s on 16 vCPUs (AMD EPYC)."]}}